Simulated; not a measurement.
{"formula": "CsSrLaBr6", "space_group": "P-31c", "property": "refractive index and optical absorption", "method": {"name": "r²SCAN+rVV10 by independent particles, moved to HSE06's gap, without excitons, local fields, phonons or spin–orbit coupling", "program": "dft", "known_error": "In our tests on 54 crystals with direct gaps over 1.2 eV, it missed the refractive index measured below the gap by 3% on average, while Abbe numbers were about a quarter too high, and absorption near the edge was often only half the measured."}, "notes": ["r²SCAN+rVV10 misplaces the f levels of La, so the transitions from or to them are unreliable.", "The onsets rest on HSE06's gap, which is too narrow in such halides, and leave out excitons, which lower a real edge and so take back part of that error. In our tests on five, that gap lay from 1.5 eV under the measured edge of absorption to 0.3 above it.", "Coordinates of k are in the reciprocal axes of the conventional cell.", "The remaining notes are on the crystal's structure and ground state.", "The gap of a halide in r²SCAN+rVV10 is typically 25 to 35% too narrow, by our tests."], "caution": "Some of these results are doubtful; see the notes after them.", "structure": {"cell": {"a": 7.881, "c": 14.411}, "sites": [["Cs", "2b", 0, 0, 0], ["Sr", "2c", "1/3", "2/3", 0.25], ["La", "2d", "2/3", "1/3", 0.25], ["Br", "12i", 0.0085, 0.389, 0.6309]], "relaxed_in": "r²SCAN+rVV10", "starting_structure": "a calculated one from the Alexandria database"}, "values": {"refractive_index_at_long_wavelengths": 1.66, "electronic_permittivity": 2.76, "refractive_index_at_589_nm": 1.69, "refractive_index_at_589_nm_by_polarisation": {"across c": 1.69, "along c": 1.68}, "birefringence_at_long_wavelengths": 0.008, "birefringence_at_589_nm": 0.009, "abbe_number": 37, "onset_of_direct_absorption_at_1_per_μm_eV": 5.94, "onset_above_band_gap_eV": 0.06, "onset_of_direct_absorption_at_10_per_μm_eV": 6.02, "direct_absorption_at_589_nm_per_μm": 0, "efficiency_of_an_ideal_solar_cell_0.5_μm_thick_by_direct_absorption_percent": 0.0}, "ground_state": {"method": "r²SCAN+rVV10", "program": "dft", "energy_above_hull_meV_per_atom": 79, "magnetic_order": "none"}, "notes_on_the_results": {"notes": ["Every transition is moved up by 1.29 eV, which makes the least direct gap 5.90 eV, as in HSE06. That is also its band gap, to within 0.02 eV.", "The transition across r²SCAN+rVV10's least direct gap, at a point near k = (0.63, −0.27, 0.17), is forbidden or nearly so: its Kane energy 2|p|²/m is under 0.01 eV. The first transition at that point whose mean Kane energy is 1 eV or more lies 0.90 eV higher.", "Up to 13 eV, the mean ε₂, smoothed by 0.1 eV, has peaks of 1.0 at 6.2 eV, 3.6 at 7.0 eV, 4.9 at 8.6 eV and 2.2 at 12.1 eV.", "Spin–orbit coupling, which is left out, narrows the least direct gap by 0.10 eV, and may move the onsets by as much."]}, "run_times": {"this_property": ["HSE06 single point with band energies (18 atoms, 12 k-points, bands at 3 k-points): 63 s on 16 vCPUs (Intel Xeon).", "r²SCAN+rVV10 single point with independent-particle optics (18 atoms, 32 k-points, 234 bands, k·p interpolation between the k-points): 3.6 min on 4 vCPUs (Intel Xeon).", "r²SCAN+rVV10 single point with independent-particle optics (18 atoms, 32 k-points, 1 k-point for the optics, 100 empty bands): 95 s on 4 vCPUs (Intel Xeon).", "Together these used 38 vCPU-minutes."]}}